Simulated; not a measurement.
{"material": "amorphous Ti₄₇La₂₀Al₁₈Nb₁₅ oxide", "nominal_atomic_percent": {"Al": 6.24, "La": 6.93, "Nb": 5.2, "O": 65.34, "Ti": 16.29}, "how_its_cells_were_made": "The learned potential PET-MAD-S 1.6 cooled 6 melts of about 98 atoms (starting temperature 2800 to 3500 K) at 61 to 77 K/ps, with its pressure corrected to DFT's, to 45% of their starting temperature, and then to 300 K in a few ps. VASP, in r²SCAN+rVV10 without spin, then relaxed each glass's atoms and volume at 0 K. Springs kept the hot anions from pairing. So fast a quench leaves more disorder than a real glass has, and the composition may really crystallise or unmix.", "cell": "Number 3 of 6. One cell's values scatter about the glass's.", "atoms_in_the_cell": {"Al": 6, "La": 7, "Nb": 5, "O": 64, "Ti": 16}, "structure": {"method": "A learned potential's quench, last relaxed in r²SCAN+rVV10 by our DFT code.", "cubic_cell_side_angstrom": 10.736, "positions_angstrom": {"Al": [[10.26, 3.16, 8.1], [0.42, 7.52, 7.43], [7.71, 1.56, 2.13], [1.55, 4.72, 5.74], [9.08, 4.21, 1.59], [9.8, 9.46, 5.64]], "La": [[10.55, 10.5, 9.86], [5.28, 3.33, 9.01], [0.33, 1.35, 3.01], [0.33, 6.56, 1.1], [4.74, 9.52, 6.46], [7.09, 6.84, 0.79], [7.51, 3.66, 5.81]], "Nb": [[4.87, 1.35, 4.2], [5.56, 4.02, 2.45], [2.09, 1.73, 6.56], [1.9, 5.16, 8.77], [9.09, 9.19, 2.62]], "O": [[2.2, 7.5, 2.76], [1.15, 8.77, 8.43], [0.93, 0.9, 5.5], [9.09, 8.02, 1.14], [3.08, 5.65, 4.97], [6.68, 10.38, 8.1], [2.16, 2.24, 1.84], [5.35, 2.57, 5.55], [8.36, 9.7, 9.69], [6.56, 2.37, 3.21], [7.74, 10.62, 2.74], [0.19, 5.19, 4.71], [9.18, 5.65, 2.7], [2.95, 2.34, 10.19], [0.39, 8.3, 5.8], [7.05, 8.11, 2.96], [3.84, 7.93, 0.33], [10.09, 10.37, 1.61], [0.18, 4.18, 1.4], [5.36, 5.57, 10.17], [2.34, 5.1, 0.05], [8.41, 1.52, 5.8], [3.06, 6.75, 8.99], [4.59, 5.8, 2.06], [5.1, 0.98, 10.0], [5.23, 7.48, 4.88], [10.57, 7.74, 3.21], [7.48, 1.27, 0.39], [6.83, 8.26, 6.66], [2.74, 3.33, 5.53], [8.06, 5.98, 5.16], [9.15, 9.94, 7.16], [0.15, 1.72, 0.28], [9.57, 1.6, 8.43], [1.94, 10.09, 2.93], [4.83, 0.52, 2.25], [9.07, 4.48, 7.88], [6.24, 9.43, 0.71], [9.4, 7.41, 7.61], [8.95, 5.31, 0.02], [5.55, 4.75, 6.92], [5.65, 4.77, 4.25], [7.05, 2.44, 7.85], [2.87, 8.42, 5.02], [1.6, 0.93, 8.29], [3.95, 1.46, 7.62], [3.17, 4.15, 8.01], [3.71, 9.62, 8.64], [1.3, 5.97, 7.06], [9.09, 2.59, 2.38], [4.37, 8.68, 2.7], [7.63, 7.12, 9.23], [0.2, 6.43, 9.32], [4.94, 3.19, 0.79], [4.1, 2.79, 3.1], [0.71, 3.31, 6.78], [7.21, 4.44, 1.67], [3.47, 0.69, 5.27], [5.8, 10.41, 4.48], [2.98, 10.67, 0.39], [8.67, 8.45, 4.7], [1.45, 8.64, 0.32], [10.36, 10.06, 4.08], [0.62, 3.77, 9.35]], "Ti": [[6.69, 10.71, 10.19], [3.68, 7.12, 3.94], [9.7, 6.36, 4.24], [4.45, 4.34, 5.61], [2.88, 9.23, 1.54], [3.94, 6.09, 0.29], [7.98, 8.69, 8.14], [1.31, 8.74, 4.03], [1.23, 3.06, 0.35], [3.79, 1.74, 1.16], [9.13, 5.95, 8.98], [2.61, 8.43, 9.5], [3.34, 0.74, 9.15], [5.93, 9.63, 2.58], [8.1, 0.98, 7.45], [7.06, 7.51, 4.99]]}}, "density": {"method": "The volume that VASP's r²SCAN+rVV10 gave after the learned potential's quench.", "known_error": "It was 4% from the measured density (root mean square) in 45 oxide glasses and dense films.", "g_per_cm3": 4.55}, "thermal_conductivity": {"method": "Calculated by the harmonic theory of Allen and Feldman, in r²SCAN+rVV10 without spin, by our plane-wave PAW DFT code. That relaxed the cell's atoms again at its volume, to 0.003 eV/Å, and found its force constants by perturbation theory, at 500 eV and Γ. They were interpolated to 4×4×4 wavevectors, with the long-ranged forces of the Born charges. A mode's diffusivity sums its couplings to the others by the heat flux, and we gave that sum's delta function a Gaussian's standard deviation of 1.2 meV, which is four spacings of the lower half of the modes. The modes have Bose–Einstein statistics, and the structure is frozen at every temperature. Anharmonicity, the long free paths of sound waves, any electrons' heat and a film's interfaces are left out.", "known_error": "It usually reads low, and it failed its check on films. For about 55 bulk oxide glasses at room temperature, it gave a median 0.8 of the measured value, and 0.65 to 1.1 for eight in ten. About a quarter of those were measured as diffusivities, which we multiplied by our own heat capacities. For 19 oxide and nitride films the median was 0.8 too, but that range was 0.5 to 1.6, and it predicted the changes between one laboratory's films no better than assuming none. In–Zn and In–Ga–Zn oxides read 0.45 to 0.75, and no oxide of Hf or Zr could be checked. Other temperatures are nearly unchecked, and the cold values can be much lower still, as Si₃N₄'s was at 100 K.", "at_300_k_w_per_m_k": 0.932, "along_x_y_and_z_at_300_k_w_per_m_k": [0.933, 0.935, 0.927], "by_temperature_w_per_m_k": {"100 K": 0.425, "150 K": 0.614, "200 K": 0.755, "250 K": 0.858, "300 K": 0.932, "400 K": 1.03, "500 K": 1.08, "600 K": 1.11}}, "dielectric_response": {"method": "Perturbation theory in r²SCAN+rVV10 by our DFT code, on a shifted 2×2×2 mesh, with the ions' part from the harmonic modes at Γ. One soft mode can dominate that part in a cell.", "known_error": "These weren't themselves checked against measurements. In 356 oxide cells both constants were a median 2% above those of a method in VASP, whose static constant erred by about 25% against measured oxides. That one was 1.6 to 1.8 times too high for five of nine films with much La or Zr, and only 0.4 to 0.6 of the four highest measured constants, those of Nb₂O₅, SrTa₂O₆, LaLuO₃ and a bismuth borate.", "electronic_dielectric_constant": 4.5, "static_dielectric_constant": 21.7, "mean_born_charges_e": {"Al": 3.23, "La": 4.4, "Nb": 5.68, "O": -2.39, "Ti": 4.67}}, "run_times": ["r²SCAN+rVV10 relaxation, perturbation theory with a field and Allen–Feldman sums in our DFT code (98 atoms): 520 s on 16 vCPUs (AMD EPYC)."]}